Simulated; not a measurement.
{"formula": "Ca3YV4O12", "space_group": "Pm", "property": "surface energy and work function", "of": {"face": "(0 1 0)", "terminations": ["Ca2O2, with 2 O at 1.63 Å beneath it as cut", "2 O, with 2 V at 0.26 Å beneath it as cut"]}, "method": {"name": "r²SCAN on a slab", "program": "dft", "known_error": "In our r²SCAN tests on four faces of Fe and Ni, work functions were 0.25 to 1.0 eV too low, and Fe's mean surface energy matched measurement; other magnets' are untested."}, "notes": ["The slab was started in the crystal's magnetic order, and no other was tried at the face.", "The surface stress is rough: in our test on one face of a metal, it went from 0.8 to 1.9 N/m with the mesh and the thickness.", "The moments are sizes, for each element's outermost atoms, however deep those lie. Each is within a sphere whose radius is about 0.4 of its atom's shortest bond, so a change in that bond at the face changes the value by that alone.", "The cut breaks 21.2 Ca–O (2.36 to 2.68 Å) and 7.1 V–O (1.93 Å) bonds per nm², for the two new faces together.", "The slab's two sides differ, so its energy and stress are their means, and any pair of numbers is in the order of the terminations.", "The slab's atoms weren't shaken in DFT, so any distortion that orders the orbitals at the face may have been missed. In our tests with a U on six faces whose ions have a choice of orbitals, shaking lowered two surface energies, by 12 and 23%.", "The slab is bare and stoichiometric. A learned potential (PET-OMat) chose its cut and starting positions, from which r²SCAN relaxed it, with its middle held. A reconstruction may have been missed, and no other thickness was tried.", "The remaining notes are on the crystal's structure and ground state.", "Without a U, r²SCAN can turn an insulating oxide or halide with moments into a metal.", "r²SCAN can give a metal moments that are too large, or that the real one lacks, and can choose the wrong order."], "caution": "Some of these results are doubtful; see the notes after them.", "values": {"mean_surface_energy_J_per_m2": 1.3, "work_function_eV": [2.26, 3.95], "mean_tensile_surface_stress_averaged_over_directions_N_per_m": 1.2, "outer_atoms_move_out_from_slab_middle_A": [{"Ca": -0.18, "O": 0.02}, {"O": -0.04}], "moment_within_spheres_of_topmost_atoms_μB": [{"V": 0.93}, {"V": 0.88}], "their_moment_within_spheres_in_the_crystal_μB": [{"V": 0.91}, {"V": 0.91}]}, "structure": {"cell": {"a": 5.279, "b": 7.624, "c": 5.362, "beta": 90.19}, "sites": [["Ca", "1a", 0, 0, 0], ["Ca", "1a", 0.4866, 0, 0.4969], ["Ca", "1b", 0.504, 0.5, 0.5832], ["Y", "1b", 0.9832, 0.5, 0.0926], ["V", "2c", 0.4911, 0.2474, 0.0375], ["V", "2c", 0.9969, 0.2475, 0.5406], ["O", "1a", 0.568, 0, 0.0605], ["O", "1a", 0.9189, 0, 0.5615], ["O", "1b", 0.0705, 0.5, 0.5138], ["O", "1b", 0.4044, 0.5, 0.0211], ["O", "2c", 0.1965, 0.2155, 0.2538], ["O", "2c", 0.2934, 0.2124, 0.7549], ["O", "2c", 0.7025, 0.2931, 0.3195], ["O", "2c", 0.797, 0.2944, 0.8298]], "relaxed_in": "r²SCAN", "starting_structure": "a guess, made by putting other elements into another crystal's structure, and relaxing or resizing it with learned potentials", "slab": {"atoms": 40, "thickness_A": 15.2, "surface_cell": {"a": 5.28, "b": 5.36, "gamma": 90.2}}}, "ground_state": {"method": "r²SCAN", "program": "dft", "energy_above_hull_meV_per_atom": 0, "magnetic_order": "antiferromagnetic"}, "notes_on_the_results": {"notes": ["In r²SCAN+U (U = 1 eV on V) the crystal is a metal. Here it's relaxed and cut without the U, which our slabs keep only for closed shells, or for magnets with a clear gap. The slab's d or f electrons may still have settled in other orbitals than the crystal's, which isn't checked directly.", "The remaining notes are on the crystal's structure and ground state.", "Against the structure on which the magnetic orders were first compared, the lowest one's relaxation strains the crystal by up to 1.3% and shifts atoms by up to 0.05 Å."]}, "run_times": {"this_property": ["The learned potential PET-OMat, first guess at the structure, which DFT may not use (20 atoms): 11 s on 4 vCPUs (Intel Xeon).", "The learned potential PET-OMat, screening and relaxations of candidate slabs, 4 runs (at most 96 atoms): from 87 s (1 face) to 5.7 min (13 faces) on 16 vCPUs (AMD EPYC), summing to 14 min.", "r²SCAN relaxation in a fixed cell, 5 runs (40 atoms, spin-polarised, cell with vacuum): from 3.8 min (35 k-points, 7 steps) to 7.0 min (49 k-points, 11 steps) on 16 vCPUs (AMD EPYC), summing to 24 min.", "r²SCAN single point, 8 runs (spin-polarised): from 3.5 min (20 atoms, 1,144 k-points) to 7.4 min (40 atoms, 121 k-points, cell with vacuum) on 16 vCPUs (AMD EPYC), summing to 40 min.", "r²SCAN single point with band energies, 3 runs (40 atoms, 88 k-points, bands at 29 k-points, spin-polarised, cell with vacuum): 5.9 to 11 min each on 16 vCPUs, summing to 23 min.", "Together these used 27 vCPU-hours.", "These runs were for 5 cuts of its faces together."]}}